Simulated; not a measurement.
{"formula": "MnO", "space_group": "P6_3mc", "property": "lattice thermal conductivity", "of": {"temperature_K": 600}, "method": {"name": "the phonons' Boltzmann equation with three-phonon, four-phonon and isotope scattering but none by spins, and wave-like tunnelling between branches, on forces from r²SCAN+U", "program": "The DFT code, phono3py 4.13 and FourPhonon 1.3, with our own scripts for the force constants", "known_error": "In our tests near 300 K, some in PBEsol, crystals that were too anharmonic for this method or had imaginary modes came out at 0.3 to 4 times the measured value."}, "notes": ["Wavevectors q are in the reciprocal axes of the conventional cell.", "The remaining notes are on the crystal's structure and ground state.", "In our tests on oxides of divalent Mn or Ni, the gap in r²SCAN with a U was mostly too narrow, by up to 1.8 eV.", "r²SCAN+U can choose the wrong magnetic order, or give one to a crystal that really has none."], "caution": "Some of these results are doubtful; see the notes after them.", "structure": {"cell": {"a": 3.363, "c": 5.431}, "sites": [["Mn", "2b", "1/3", "2/3", 0], ["O", "2b", "1/3", "2/3", 0.3781]], "relaxed_in": "r²SCAN+U (U = 1.7 eV on Mn)", "starting_structure": "a measured one from the Crystallography Open Database"}, "values": {"conductivity_W_per_m_K": null}, "ground_state": {"method": "r²SCAN+U", "program": "dft", "energy_above_hull_meV_per_atom": 0, "magnetic_order": "antiferromagnetic"}, "notes_on_the_results": {"notes": ["The conductivity isn't settled, since in displacements as large as thermal motion's at 600 K the cubic forces are 34.5% of the harmonic ones, and we trust force constants of the lattice at rest only up to 30%. Its phonons' widths are on average 3.4% of their frequencies. The fitted force constants give no imaginary phonon.", "The solution itself came to 7.38 W/(m K), as a mean over directions. That and the figures below may be far off, and count as no values. In our tests, crystals that were too anharmonic mostly came out at 0.4 to 0.9 times their measured conductivities, but CuI at 4 times. The force constants were fitted to the forces in 78 randomly displaced supercells, with Born charges found by perturbation theory with PBEsol+U, on the crystal as relaxed in that, with a U of 3.9 eV on Mn.", "By direction, the solution came to 6.67 W/(m K) in the plane of a and b, and 8.81 along c.", "The forces are those of the antiferromagnetic state that was calculated, at 0 K. Its spins then have less symmetry than the crystal, so the fit averages the force constants over their domains, and misses the harmonic forces by 5.5%. Heat that the spins carry is left out, and so is their scattering of phonons. That scattering would lower the lattice's part, above all where the spins are disordered. In our test at 300 K, MnF₂, MnO and MnTe, and NiO and Fe₂O₃ with a U, came out at 0.7 to 1.4 times their measured conductivities, but Cr₂O₃ at 3.4 times.", "The heat capacity is 2.96 MJ/(m³ K). In displacements as large as classical thermal motion's, the cubic forces are 34% of the harmonic ones. The strongest bonds set that figure, which says little of a loosely held atom. Over all the modes, most of which carry little heat, the phonons' widths are on average 3.4% of their frequencies, and would be 1.9% without four-phonon scattering. Four-phonon collisions make 36% of the scattering of those that carry the heat.", "Half of the heat is carried by phonons below 75 cm⁻¹, and nine tenths below 151, in a spectrum that reaches 537 and whose widest gap runs from 263 to 379. Half is carried by free paths of over 14 nm, in modes that hold 2.6% of the heat capacity. Half is carried by phonons that are faster than 2.5 km/s, and half by those that live longer than 4.8 ps. These medians follow whichever modes still carry the heat, so more scattering can raise them.", "By frequency, in steps of 25 cm⁻¹ from zero, the shares of the heat are 6, 27, 18, 17, 15, 7, 3, 2 and 2%, with 3% above 225. By branch, counted from the lowest at each wavevector, the first 6 carry 20, 23, 30, 11, 13 and 2%, and the other 6 together 2%.", "These are the 8 modes with the largest shares of the heat on this mesh of 3,971 wavevectors, each with its number of equivalent wavevectors, its frequency, speed and lifetime, and their joint share: branch 3 at q = (1/19, 0, 1/11), ×12, 47 cm⁻¹, 5.7 km/s, 33 ps, 5.6%; branch 3 at q = (1/19, 0, 0), ×6, 33 cm⁻¹, 5.6 km/s, 57 ps, 5.2%; branch 3 at q = (0, 0, 1/11), ×2, 37 cm⁻¹, 6.5 km/s, 110 ps, 4.6%; branch 1 at q = (1/19, 0, 1/11), ×12, 16 cm⁻¹, 4.5 km/s, 19 ps, 2.1%; branch 3 at q = (1/19, 1/19, 1/11), ×12, 68 cm⁻¹, 5.6 km/s, 11 ps, 1.5%; branch 3 at q = (1/19, 0, 2/11), ×12, 74 cm⁻¹, 5.7 km/s, 11 ps, 1.4%; branch 3 at q = (1/19, 1/19, 0), ×6, 58 cm⁻¹, 5.5 km/s, 17 ps, 1.2%; branch 3 at q = (2/19, 0, 1/11), ×12, 77 cm⁻¹, 5.7 km/s, 8.4 ps, 1.1%. The modes nearest Γ also stand for the longer waves that the mesh misses, so their shares, and those of the lowest frequencies, depend on the mesh. The four-phonon rates are sampled at random, so the lifetime and share of a mode that is scattered mostly that way can be far off.", "It would be 70% higher without four-phonon scattering, the same with one isotope of each element, and 4% lower by relaxation times, which treat every collision as resisting the flow. Tunnelling between modes gives 2% of it, or 0.18 W/(m K), which is left out of the shares of the heat above. Our own correction for the longest sound waves, which phono3py's mesh samples poorly, gives 8% of the conductivity. In grains of 100 nm, whose walls scatter every phonon, it is 5.50 W/(m K), or 75% as much. That includes 0.18 W/(m K) of tunnelling, which was calculated again with the walls' scattering added to the modes' widths. Of the heat in those grains, tunnelling aside, half is carried below 91 cm⁻¹ and nine tenths below 175, and the lowest three branches carry 66%. With tunnelling, the conductivity within such a grain is 5.09 W/(m K) along a, 5.09 along b and 6.34 along c.", "By the fitted force constants, the lowest optical mode at Γ is 82 cm⁻¹, moving the atoms mostly perpendicular to c, with 81% of its kinetic energy on Mn and 19% on O; and the lowest mode of the waves that double the cell, at A, is 58 cm⁻¹, moving the atoms mostly perpendicular to c, with 80% of its kinetic energy on Mn and 20% on O. A mode can be low because its atoms are heavy, so these shares needn't show which atom is held most loosely.", "A separate calculation of its harmonic spectrum, by frozen waves, found no imaginary mode at its own wavevectors.", "The remaining notes are on the crystal's structure and ground state.", "The lowest calculated mixture of competing phases rests on the fitted energy of Mn, with which that metal's compounds are usually off by 0.1 eV for each of its atoms, and seldom by over 0.3. Alloys and other metal-rich compounds of Mn are left out in r²SCAN+U, and one of them might lower the mixture.", "In its magnetic order, a distortion strains the crystal by up to 1.5% and shifts atoms by up to 0.06 Å, which is averaged out in the structure that is given."]}, "run_times": {"this_property": ["Drawing of randomly displaced supercells: 1 s on 4 vCPUs (AMD EPYC).", "r²SCAN+U single point, 64 runs (spin-polarised): from 10 s (40 atoms, 2×2×2 k-mesh) to 30 s (40 atoms, 3×3×3 k-mesh) on 16 vCPUs, summing to 16 min.", "r²SCAN+U single point, 18 runs (spin-polarised): from 22 s (24 atoms, 15 k-points) to 32 s (24 atoms, 18 k-points) on 4 vCPUs (AMD EPYC), summing to 7.9 min.", "PBEsol+U single point, 3 runs (8 atoms, spin-polarised): from 8 s (90 k-points) to 17 s (384 k-points) on 4 vCPUs (AMD EPYC), summing to 40 s.", "PBEsol+U relaxation (8 atoms, 168 k-points, spin-polarised, 5 steps): 16 s on 4 vCPUs (AMD EPYC).", "PBEsol+U single point with band energies (8 atoms, 350 k-points, bands at 219 k-points, spin-polarised): 15 s on 16 vCPUs (AMD EPYC).", "PBEsol+U single point with band energies (8 atoms, 350 k-points, bands at 21 k-points, spin-polarised): 18 s on 4 vCPUs (AMD EPYC).", "PBEsol+U DFPT permittivity and Born charges with their ground state (8 atoms, 224 k-points, further k-points of its own for the field's response, spin-polarised): 38 s on 16 vCPUs (AMD EPYC).", "phono3py and FourPhonon, phonon Boltzmann transport with three-phonon scattering and randomly sampled four-phonon processes, after a fit of force constants to given forces (4 atoms, 3,971 three-phonon q-points): 3.5 min on 16 vCPUs (AMD EPYC).", "Together these used 5.9 vCPU-hours."]}}